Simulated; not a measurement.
{"formula": "Ba2ThPuO6", "space_group": "C2/m", "property": "orbital make-up of the electronic states", "method": {"name": "r²SCAN+U (U = 1 eV on Pu), with Löwdin's projections of the states", "program": "dft", "known_error": "We haven't tested it with a U on an f shell, and without a U another choice of orbitals often changes a share by 10 to 60% of itself, and typically moves a centre by 0.1 eV, or by 0.3 for an early metal's d and 0.7 for a metal's p."}, "notes": ["The DFT code projects the states on free atoms' orbitals, made orthogonal by Löwdin's method, and our own script averages over energy, so counts and shares are approximate.", "A shell's centre is the mean energy of the middle 80% of its filled states, over all its element's atoms, and its marks are the means around their 10% and 90% points. Its count includes its share of the bonds, so a formally empty shell has one too.", "What a shell has below the lowest energy that is counted, as in the 2s bands of N, O and F, is left out, so its count can be short.", "Energies are from the valence-band top, and states are counted down to −12 eV, or −17 for Ba 5p. A shell may have gaps between its marks, so its centre is a mean and needn't be a level. Weight in a distant band can pull a mark far out, and the centre too.", "The U lowers the filled states of the shell that it acts on and raises the empty ones, so these figures depend on its size.", "In reality the 5f states of Pu are much changed by spin–orbit coupling and by correlation, which are left out, so their figures are only a rough guide.", "The shares of the highest filled and the lowest empty state are means over any states that are degenerate with them. Those within 0.3 eV can differ, since a flatter band nearby can outweigh that state.", "In reality the 5f states of Th and Pu are much changed by spin–orbit coupling and by correlation, which are left out, so their figures are only a rough guide.", "The rest of the states lies in shells that aren't named, such as most elements' outer s, or in no orbital, as between the atoms. Most metals' empty p shells aren't projected on, so their neighbours' counts and shares take in part of that weight.", "The empty d shell of Ba is projected on for the shares, and not for the counts.", "The d shells of Ba, Th and Pu are wide enough to take in part of the neighbours' states, so their weight in the filled states can be too high.", "The f shell of Th is empty in the free atom, so its count is mixed in from other states, and its weight in the filled states depends much on the projection.", "These states are calculated without spin–orbit coupling, which would split Ba 5p, Th 5f and Th 6d.", "The remaining notes are on the crystal's structure and ground state.", "r²SCAN+U can choose the wrong magnetic order, or give one to a crystal that really has none."], "caution": "The crystal's structure or ground state is in some doubt; see the notes after the results.", "values": {"filled_shells": {"Ba 5p": {"electrons_per_atom": 5.9, "centre_eV": -12.01, "lower_mark_eV": -12.2, "upper_mark_eV": -11.4}, "Th 6d": {"electrons_per_atom": 1.5, "centre_eV": -3.4, "lower_mark_eV": -4.2, "upper_mark_eV": -2.2}, "Th 5f": {"electrons_per_atom": 0.7, "centre_eV": -2.37, "lower_mark_eV": -3.3, "upper_mark_eV": -1.3}, "Pu 6d": {"electrons_per_atom": 1.5, "centre_eV": -3.4, "lower_mark_eV": -4.1, "upper_mark_eV": -2.5}, "Pu 5f": {"electrons_per_atom": 4.8, "centre_eV": -1.33, "lower_mark_eV": -3.1, "upper_mark_eV": -0.2}, "O 2p": {"electrons_per_atom": 4.9, "centre_eV": -2.63, "lower_mark_eV": -3.8, "upper_mark_eV": -1.5}}, "shares_within_0.3_eV_of_the_valence_band_top_percent": {"Pu 5f": 70, "O 2p": 24, "Th 5f": 1, "Ba 5d": 1, "Th 6d": 1, "the rest": 3}, "shares_within_0.3_eV_of_the_conduction_band_bottom_percent": {"Pu 5f": 87, "O 2p": 8, "Ba 5d": 1, "Th 5f": 1, "Th 6d": 1, "the rest": 2}, "shares_of_the_highest_filled_state_percent": {"Pu 5f": 64, "O 2p": 30, "Th 5f": 1, "Ba 5d": 1, "the rest": 4}, "shares_of_the_lowest_empty_state_percent": {"Pu 5f": 89, "O 2p": 6, "Th 6d": 2, "Ba 5d": 1, "the rest": 2}, "other_spins_edge_below_the_valence_band_top_eV": 1.1, "other_spins_edge_above_the_conduction_band_bottom_eV": 1.07, "top_and_bottom_have_opposite_spins": false}, "structure": {"cell": {"a": 10.892, "b": 6.269, "c": 6.329, "beta": 125.43}, "sites": [["Ba", "4i", 0.251, 0, 0.7641], ["Th", "2a", 0, 0, 0], ["Pu", "2d", 0, 0.5, 0.5], ["O", "4i", 0.2539, 0, 0.3427], ["O", "8j", 0.0524, 0.2547, 0.7993]], "relaxed_in": "r²SCAN+U (U = 1 eV on Pu)", "starting_structure": "a calculated one from the Alexandria database"}, "ground_state": {"method": "r²SCAN+U", "program": "dft", "energy_above_hull_meV_per_atom": 10, "magnetic_order": "ferromagnetic", "kind_of_order_is_decided_in_this_method": false}, "notes_on_the_results": {"notes": ["The highest energy at which Ba 5p holds most of the states is −11.78 eV, and the next band begins 7.40 eV above that.", "The remaining notes are on the crystal's structure and ground state.", "The crystal's relaxation moved far from the starting structure.", "The crystal's relaxation began in space group I4/m with 10 atoms in the primitive cell, and didn't keep that symmetry.", "The ground state's moments on plutonium are the spins alone, without the orbital moments that spin–orbit coupling brings. The real moments on plutonium, and their order, may be quite different, or they may vanish.", "The magnetic order is undecided, since the lowest states are too close to rank with confidence.", "The gap depends on the order: in r²SCAN+U and on the same k-points, another state, with opposed spins and no net moment, has a gap that is 0.15 eV wider.", "The electrons with a U may settle in several states, and this is the lowest that a search found in this cell. An order of f orbitals can distort a crystal far more here than it really does."]}, "run_times": {"this_property": ["r²SCAN+U single point with density of states, 2 runs (10 atoms, 5×5×5 k-mesh, 11×11×11 k-mesh for the density of states, spin-polarised): 2.5 to 3.0 min each on 16 vCPUs (Intel Xeon).", "Of these, the runs added for the analysis of the shells (methods run: r²SCAN+U) used 48 vCPU-minutes.", "Of these, the runs added for the analysis of the band edges (methods run: r²SCAN+U) used 41 vCPU-minutes.", "A calculation may also rest on runs that weren't added for it."]}}